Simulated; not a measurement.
{"formula": "Hf6CrGa2", "space_group": "P-62m", "property": "Bader charges", "method": {"name": "r²SCAN, with Bader's analysis of the density", "program": "our DFT code", "known_error": "In our tests on over 100 crystals, our DFT code's and VASP's mean charges of an element differed by 0.01 e in the median, and by about 0.3 e at most, in perchlorates, where our DFT code's match a calculation with all the electrons."}, "notes": ["Sites are numbered by element in the order of the structure's list, and are given only where an element's atoms differ by 0.05 e or more.", "A Bader charge is not an oxidation state: in a salt it's usually smaller, and in an alloy it also counts how the atoms share the space.", "Our own script averages the atoms' charges, and gives any maximum of the density on a bond between two like atoms of a non-metal or metalloid to those atoms.", "Electrons between the atoms, as in an electride, count as an atom's unless the density has a maximum there.", "The values leave out spin–orbit coupling.", "The remaining notes are on the crystal's structure and ground state.", "r²SCAN puts the magnetic metals Cr, Fe and Co too low in energy beside many of their compounds, so one that has been made can seem unstable, most of all where that element is among its competing phases.", "r²SCAN can give a metal moments that are too large, or that the real one lacks, and can choose the wrong order."], "values": {"mean_charges_e": {"Hf": 0.83, "Cr": -1.7, "Ga": -1.65}, "charges_of_unlike_sites_e": {"Hf1": 0.91, "Hf2": 0.75}, "mean_basin_volumes_Å3": {"Hf": 18.1, "Cr": 20.8, "Ga": 23.7}}, "structure": {"cell": {"a": 7.719, "c": 3.433}, "sites": [["Hf", "3f", 0.3931, 0, 0], ["Hf", "3g", 0.739, 0, 0.5], ["Cr", "1a", 0, 0, 0], ["Ga", "2d", "1/3", "2/3", 0.5]], "relaxed_in": "r²SCAN", "starting_structure": "a calculated one from the Alexandria database"}, "ground_state": {"method": "r²SCAN", "program": "our DFT code", "energy_above_hull_meV_per_atom": 70, "magnetic_order": "antiferromagnetic"}, "run_times": {"this_property": ["Our DFT code, r²SCAN single point with Bader charges (18 atoms, 245 k-points, spin-polarised): 4.6 min on 16 vCPUs (Intel Xeon)."]}}